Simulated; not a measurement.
{"formula": "CrSn(SO4)2", "space_group": "C2/m", "property": "magnetic ordering temperature, exchange couplings and magnons", "method": {"name": "r²SCAN+U (U = 1 eV on Cr) fit to collinear orders' energies, with a classical Monte Carlo", "program": "The DFT code and UppASD 6.0.2", "known_error": "On oxides and fluorides with a U it was mostly too low, and came within a quarter of the measured ordering temperature for 7 of 9 in our first test but only 1 of 11 in a second, where it gave 0.1 to 2 times the measured one, and it was far too high for a ferromagnetic iodide."}, "notes": ["These values belong to the calculated collinear order, which may well not be the real one, and another order would have others.", "The couplings are from the energies of collinear orders, with the relaxed crystal held. 10 runs were made, in cells of up to 24 atoms. The k-meshes have 32 to 36 points.", "They are fitted to E = −Σ J e·e over pairs of unit vectors, so a positive J favours parallel spins. There are 5 couplings, out to 9.0 Å, which take in those of longer bonds. The fit has no separate term for 3 bonds within that reach, the shortest at 8.44 Å, so their couplings are either missing or taken in by others. They have as many terms as there are energies, so nothing tests the fit.", "The model leaves out anisotropy, which can hold a collinear order against a small gain.", "The Curie–Weiss temperature is much rougher than an ordering temperature, and can have the wrong sign where couplings compete.", "A coupling's neighbours are the number of such pairs that an atom of its first site has, on average.", "With the same couplings, quantum spins S would have mean-field and Curie–Weiss temperatures (S + 1)/S times as large as these classical ones.", "With a U the couplings and magnons may still be too strong. Classical spins order too low, which can hide that in the temperature.", "The values leave out spin–orbit coupling.", "The remaining notes are on the crystal's structure and ground state.", "In our tests on oxides, the gap in r²SCAN with a U missed measured ones by 0.5 eV on average, and was about as often too wide as too narrow.", "r²SCAN+U can choose the wrong magnetic order, or give one to a crystal that really has none."], "caution": "Some of these results are doubtful; see the notes after them.", "structure": {"cell": {"a": 8.439, "b": 5.21, "c": 7.381, "beta": 91.99}, "sites": [["Cr", "2a", 0, 0, 0], ["Sn", "2c", 0, 0, 0.5], ["S", "4i", 0.3705, 0, 0.7748], ["O", "4i", 0.26, 0, 0.9194], ["O", "4i", 0.2975, 0, 0.59], ["O", "8j", 0.0241, 0.2663, 0.2109]], "relaxed_in": "r²SCAN+U (U = 1 eV on Cr)", "starting_structure": "a calculated one from the Alexandria database"}, "values": {"neel_temperature_K": null, "mean_field_temperature_K": null, "curie_weiss_temperature_K": -10, "model_keeps_the_order": false, "magnon_bandwidth_meV": null, "mean_spins_with_what_they_induce_μB": {"Cr": 4.0}, "chief_couplings": [{"pair": "Cr–Cr", "distance_Å": 4.96, "neighbours": 4, "spins": "half opposed", "J_meV": -0.2}, {"pair": "Cr–Cr", "distance_Å": 5.21, "neighbours": 2, "spins": "opposed", "J_meV": -0.85}, {"pair": "Cr–Cr", "distance_Å": 7.38, "neighbours": 2, "spins": "opposed", "J_meV": -0.04}, {"pair": "Cr–Cr", "distance_Å": 8.77, "neighbours": 4, "spins": "half opposed", "J_meV": 0.0}, {"pair": "Cr–Cr", "distance_Å": 9.04, "neighbours": 4, "spins": "parallel", "J_meV": -0.01}]}, "ground_state": {"method": "r²SCAN+U", "program": "dft", "energy_above_hull_meV_per_atom": 171, "magnetic_order": "antiferromagnetic"}, "notes_on_the_results": {"notes": ["All of one atom's couplings add up to: Cr +1.74 meV. In such a sum each counts as positive where it favours this order. In the model, parallel spins lie 2.2 meV per spin above this order, with the structure held.", "Cooled in UppASD, the model ends in a spiral or canted state, 0.02 meV per spin below this order. That gain is 2.6% of the cooled state's energy. In that state the Cr–Cr pairs at 4.96 Å that are parallel in this order have a mean cosine of −0.10, and the Cr–Cr pairs at 4.96 Å that are opposed in this order have a mean cosine of −0.10.", "In a classical Monte Carlo (UppASD) the cooled state orders at 1.7 K, against 6.9 K in mean field. Since that state isn't the collinear order that was calculated, neither of its temperatures is given as a value."]}, "run_times": {"this_property": ["r²SCAN+U single point, 6 runs (24 atoms, spin-polarised): from 6 s (36 k-points) to 14 s (32 k-points) on 16 vCPUs (AMD EPYC), summing to 63 s.", "r²SCAN+U single point, 4 runs (24 atoms, 32 k-points, spin-polarised): 16 to 20 s each on 4 vCPUs (AMD EPYC), summing to 70 s.", "UppASD, classical Heisenberg Monte Carlo temperature scan with the model's ground state (2 spins and 16 couplings per cell, supercells of some thousands of spins): 6.2 min on 16 vCPUs (AMD EPYC).", "Together these used 2.0 vCPU-hours."]}}